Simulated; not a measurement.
{"formula": "MnSbSe2Cl", "space_group": "C2/m", "property": "effective masses", "method": {"name": "r²SCAN+rVV10 without spin–orbit coupling or phonons, as the bare bands' conductivity masses, averaged over each edge's carriers at 300 K", "program": "The DFT code and BoltzTraP2 26.3.1", "known_error": "We have no test on magnets, whose masses depend strongly on the functional."}, "notes": ["A carrier's mass is the harmonic mean over directions.", "The distance to the next band is the least at one k-point, among the states within 0.1 eV of the edge.", "Spin–orbit coupling on its heavy atoms can change the masses markedly.", "The moments are held in their order, which a real crystal may have lost at 300 K. Another order, even of nearly the same energy, can halve or double a heavy mass.", "The remaining notes are on the crystal's structure and ground state.", "Without a U, the gap in r²SCAN+rVV10 of a compound with moments on an open d shell can be several times too narrow.", "r²SCAN+rVV10 can choose the wrong magnetic order, or give one to a crystal that really has none."], "caution": "Some of these results are doubtful; see the notes after them.", "values": {"electron_mass_mₑ": 0.39, "electron_masses_by_direction_mₑ": {"along b": 0.18, "at 21° from c": 0.77, "at 14° from [101]": 1.0}, "electron_density_of_states_mass_mₑ": 0.48, "effective_density_of_conduction_states_at_300_K_per_cm3": 8.3e+18, "distance_to_the_next_conduction_band_of_its_spin_eV": 0.18, "hole_mass_mₑ": 2.4, "hole_masses_by_direction_mₑ": {"along b": 1.7, "normal to the bc plane": 1.7, "along c": 9.9}, "hole_density_of_states_mass_mₑ": 3.0, "effective_density_of_valence_states_at_300_K_per_cm3": 1.3e+20, "distance_to_the_next_valence_band_of_its_spin_eV": 0.03}, "structure": {"cell": {"a": 12.938, "b": 3.887, "c": 9.795, "beta": 92.41}, "sites": [["Mn", "2a", 0, 0, 0], ["Mn", "2c", 0, 0, 0.5], ["Sb", "4i", 0.2819, 0, 0.3032], ["Se", "4i", 0.0787, 0, 0.7501], ["Se", "4i", 0.3632, 0, 0.5533], ["Cl", "4i", 0.3807, 0, 0.9278]], "relaxed_in": "r²SCAN+rVV10", "starting_structure": "a calculated one, made by putting other elements into a structure from the Materials Project or the Crystallography Open Database and relaxing it with the learned potential PET-OMat"}, "ground_state": {"method": "r²SCAN+rVV10", "program": "dft", "energy_above_hull_meV_per_atom": 10, "magnetic_order": "antiferromagnetic"}, "notes_on_the_results": {"notes": ["The magnetic cell is twice as large as the crystal's primitive cell. That folds the bands, so the next band can be the same one, brought from another wavevector.", "A check of the slopes at some points suggests that the interpolation makes the holes about 11% too heavy."]}, "run_times": {"this_property": ["r²SCAN+rVV10 single point with band energies, 6 runs (20 atoms, 80 k-points, spin-polarised): from 42 s (bands at 39 k-points) to 1.8 min (bands at 320 k-points) on 16 vCPUs (AMD EPYC), summing to 7.4 min.", "BoltzTraP2, band interpolation and Boltzmann transport (20 atoms, 14 bands, 673 irreducible k-points): 23 s on 4 vCPUs (Intel Xeon).", "Together these used 2.0 vCPU-hours."]}}